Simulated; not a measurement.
{"material": "amorphous SiO₂/largely crystalline HfO₂ with an oxide layer of 50% Ba and 50% W", "family": "dipole layers between amorphous silica and largely crystalline hafnia", "design": {"dopant": "Ba", "codopant": "W", "share": 50}, "added_cations_1e14_per_cm2": {"Ba": 3.63, "W": 3.63}, "method": "Learned potentials made this structure. NEP89 quenched the two films, and PET-MAD relaxed them, and then, with every mass set to 25 u, melted the middle of the stack at 5000 K, held it at 3200 K for 4.5 ps, cooled it to 1400 K in 9 ps and then to 100 K, and relaxed it. r²SCAN at 500 eV (PAW, Γ point, dipole correction) then relaxed it for up to 12 steps, towards 0.12 eV/Å. Atoms tagged 0 stayed where the potentials put them, and those tagged 2 moved as one body. The undoped stacks' and crystalline oxides' values were calculated beforehand in the DFT code, with the same PAW files. A threshold shift is the vacuum step of a blank, which is the same stack with a layer of HfO₂, less this stack's.", "check_against_measurements": "This method missed its check: for six elements, differences between mean shifts were 0.32 V off, where 0.25 was allowed and predicting no change gives 0.44. That supports a large change's direction, and not its size. The other quantities are unchecked. No measured shift was compared for Ba. No measured shift was compared for W.", "limits": "There is no silicon channel, gate metal or fixed charge, and the layer was put at the interface by hand. The potentials have no explicit long-range electrostatics. PET-MAD's energies favour large dipoles more than r²SCAN's do, so it probably exaggerates differences between layers. The slab's free faces can set its gap. The melt's height is fixed by an assumed volume for each oxide, which the added thickness mostly repeats.", "note": "This is one small glass. Its step scatters from glass to glass by 0.6 to 1.2 V, depending on the layer, so only the mean of many is a prediction. A state's shares are as the DFT code divides it among the atoms, and another division would give other shares.", "zero_of_the_shifts": "The blank only adds HfO₂ to HfO₂, which should shift nothing, yet its vacuum step lies 0.26 ± 0.05 V from that of the stack with no layer, for an unknown cause. So the zero of these shifts is unsure by about that much, and those from the blank were mostly more negative than the measured ones.", "threshold_shift_of_all_cells_V": {"mean": -0.804, "standard_error": 0.086, "cells": 128, "mean_from_the_stack_with_no_layer": -0.54}, "r2SCAN": {"vacuum_step_hafnia_less_silica_eV": 0.04, "slab_gap_eV": 3.268, "highest_filled_state_shares": {"O": 0.95, "Si": 0.0, "Hf": 0.05, "W": 0.0, "Ba": 0.0}, "lowest_empty_state_shares": {"O": 0.38, "Si": 0.0, "Hf": 0.07, "W": 0.55, "Ba": 0.01}, "threshold_shift_V": -1.895, "largest_force_left_eV_per_angstrom": 0.101, "dopants": {"Ba": {"effective_coordination_number": 5.69, "oxygen_bond_angstrom": 2.708, "share_of_its_oxygens_on_Si": 0.16, "share_of_its_oxygens_on_Hf": 0.53}, "W": {"effective_coordination_number": 4.48, "oxygen_bond_angstrom": 1.826, "share_of_its_oxygens_on_Si": 0.05, "share_of_its_oxygens_on_Hf": 0.58}}, "Si_O_Si_bridges": 46, "oxygens_on_one_Si": 4, "O_O_bonds": 0}, "structure_from_the_learned_potentials": {"cell_angstrom": [10.5, 10.5, 30.0], "elements": "O O O O O O O O O O Si O O Si O Si O Si Si Si O O Si O Si Si O O O O O O O O O Si Si Si Si O O O O Si Si Si Si O O O O O O Si O Si Si Si O Si Si O O O Si O O O O O O O Hf O O Hf O O O Hf Hf O Hf O Hf Hf Hf Hf O Hf O O Hf O O O Hf Hf Hf O O O O O O O O O O O O Hf Hf O Hf Hf O O O Hf O O Hf O O O O O Hf O O O O O O Hf O O Hf O O O O Hf O W O O O O Ba O O W W Ba O Ba O W O O O O O O O Ba", "tags": "000000101001100110010111001110000001011111110011010100101011101010111111111211222211112211212122112222211112221211221211111121212122122122112222111111111111111111111111", "positions_angstrom": [[5.554, 1.892, 6.136], [6.562, 4.452, 5.628], [10.26, 9.547, 7.574], [0.335, 1.472, 8.692], [4.855, 10.169, 7.501], [3.696, 0.195, 5.16], [9.491, 4.906, 10.164], [0.95, 10.071, 5.247], [7.3, 7.128, 12.264], [6.982, 8.707, 7.602], [5.445, 3.518, 6.43], [6.394, 7.679, 14.735], [4.609, 0.89, 11.482], [2.313, 3.588, 6.064], [0.058, 5.784, 7.839], [3.949, 7.023, 9.76], [2.771, 5.541, 12.125], [0.138, 5.9, 6.225], [1.889, 1.726, 8.296], [6.825, 8.276, 13.325], [4.656, 7.613, 8.406], [2.514, 7.742, 9.739], [4.103, 6.385, 12.557], [7.635, 3.44, 9.511], [2.177, 0.62, 5.62], [10.296, 10.442, 8.902], [5.383, 5.34, 12.536], [2.029, 0.89, 11.995], [9.234, 2.361, 11.249], [8.821, 9.131, 5.543], [3.919, 3.954, 5.972], [5.776, 3.847, 8.02], [0.394, 7.495, 5.875], [2.238, 0.575, 7.228], [6.264, 9.827, 5.36], [5.848, 10.315, 11.324], [7.304, 8.705, 5.988], [3.172, 1.544, 11.063], [0.198, 5.668, 9.46], [1.375, 8.752, 12.069], [8.896, 0.129, 9.677], [7.774, 4.457, 11.997], [4.463, 7.369, 11.282], [2.808, 4.641, 10.761], [7.601, 5.665, 6.07], [6.919, 4.729, 8.824], [8.814, 0.791, 11.168], [5.766, 9.284, 12.58], [7.612, 5.646, 7.693], [3.835, 5.392, 9.728], [9.173, 5.46, 5.624], [8.031, 9.333, 13.753], [2.057, 3.175, 7.611], [10.387, 9.056, 6.031], [0.871, 9.71, 9.834], [5.102, 0.3, 6.016], [6.759, 5.688, 11.716], [5.566, 8.991, 8.366], [1.423, 4.714, 9.961], [0.941, 10.283, 12.619], [8.585, 3.743, 10.78], [7.103, 7.134, 5.533], [1.542, 3.69, 14.75], [1.957, 2.213, 5.198], [1.22, 8.297, 10.505], [1.336, 4.87, 5.714], [5.774, 9.554, 9.889], [6.537, 5.725, 10.079], [3.242, 3.165, 11.326], [0.145, 7.131, 10.186], [2.909, 1.435, 9.497], [7.246, 0.622, 11.551], [4.849, 3.042, 19.582], [8.821, 1.395, 14.833], [10.182, 5.52, 16.11], [1.301, 7.267, 23.308], [4.548, 7.77, 17.145], [8.183, 4.456, 20.908], [8.3, 5.901, 24.784], [10.051, 4.602, 24.412], [4.803, 2.018, 23.311], [4.803, 5.898, 24.78], [9.903, 5.686, 20.765], [6.462, 4.274, 19.05], [3.185, 0.301, 20.696], [4.792, 8.129, 19.236], [6.549, 9.851, 24.41], [6.554, 4.605, 24.411], [4.876, 9.643, 20.93], [6.589, 0.208, 20.631], [6.549, 8.378, 23.018], [9.941, 4.257, 19.222], [1.3, 2.016, 23.312], [1.203, 4.542, 21.02], [1.3, 8.707, 24.833], [8.299, 0.649, 24.787], [5.041, 6.511, 15.759], [9.898, 0.426, 20.707], [10.049, 9.852, 24.411], [3.052, 3.128, 23.026], [10.051, 3.128, 23.024], [8.298, 8.708, 24.83], [4.804, 3.458, 24.837], [5.818, 9.79, 18.607], [3.588, 1.346, 18.986], [4.694, 6.993, 21.088], [4.844, 4.496, 21.013], [4.797, 0.649, 24.782], [10.051, 8.378, 23.021], [3.051, 8.379, 23.02], [8.8, 9.794, 16.534], [8.3, 7.266, 23.305], [8.216, 3.058, 19.43], [10.383, 6.982, 19.242], [4.8, 7.267, 23.306], [3.052, 4.602, 24.413], [1.396, 7.082, 21.2], [1.302, 5.897, 24.781], [1.412, 1.685, 21.035], [6.551, 5.734, 20.679], [1.283, 3.411, 17.456], [10.043, 1.664, 19.115], [1.13, 3.165, 19.555], [6.553, 1.713, 19.337], [8.302, 3.459, 24.837], [8.335, 9.796, 20.325], [10.048, 5.849, 22.825], [9.925, 0.075, 12.09], [8.301, 2.016, 23.312], [4.71, 1.741, 21.202], [1.3, 3.456, 24.84], [3.043, 0.6, 22.826], [8.304, 6.927, 21.222], [3.051, 5.851, 22.826], [10.046, 0.6, 22.827], [3.045, 5.551, 20.765], [4.8, 8.706, 24.834], [6.548, 0.6, 22.826], [4.804, 0.617, 17.446], [3.023, 3.978, 19.361], [1.298, 0.648, 24.785], [6.552, 5.85, 22.823], [6.554, 3.129, 23.023], [3.049, 9.854, 24.411], [2.439, 6.026, 16.235], [1.407, 8.118, 19.397], [6.611, 3.138, 14.923], [0.889, 8.752, 17.792], [8.343, 1.774, 21.18], [3.347, 0.425, 16.197], [8.495, 7.355, 17.561], [3.935, 7.0, 14.015], [2.83, 6.86, 19.139], [7.89, 10.495, 15.207], [6.483, 3.801, 16.513], [3.971, 2.599, 14.402], [5.19, 2.608, 17.328], [2.346, 8.582, 15.541], [4.662, 4.569, 15.913], [1.241, 4.722, 16.163], [6.457, 7.014, 19.15], [3.012, 9.303, 19.265], [1.022, 10.32, 14.195], [7.982, 3.101, 17.304], [6.242, 0.41, 15.785], [6.853, 5.621, 16.438], [0.951, 9.574, 20.51], [0.507, 1.072, 16.461]]}, "structure_after_r2SCAN": {"cell_angstrom": [10.5, 10.5, 30.0], "elements": "O O O O O O O O O O Si O O Si O Si O Si Si Si O O Si O Si Si O O O O O O O O O Si Si Si Si O O O O Si Si Si Si O O O O O O Si O Si Si Si O Si Si O O O Si O O O O O O O Hf O O Hf O O O Hf Hf O Hf O Hf Hf Hf Hf O Hf O O Hf O O O Hf Hf Hf O O O O O O O O O O O O Hf Hf O Hf Hf O O O Hf O O Hf O O O O O Hf O O O O O O Hf O O Hf O O O O Hf O W O O O O Ba O O W W Ba O Ba O W O O O O O O O Ba", "tags": "000000101001100110010111001110000001011111110011010100101011101010111111111211222211112211212122112222211112221211221211111121212122122122112222111111111111111111111111", "positions_angstrom": [[5.554, 1.892, 6.136], [6.562, 4.452, 5.628], [10.26, 9.547, 7.574], [0.335, 1.472, 8.692], [4.855, 10.169, 7.501], [3.696, 0.195, 5.16], [9.487, 4.909, 10.149], [0.95, 10.071, 5.247], [7.33, 7.12, 12.199], [6.982, 8.707, 7.602], [5.445, 3.518, 6.43], [6.48, 7.708, 14.676], [4.637, 0.9, 11.449], [2.313, 3.588, 6.064], [0.058, 5.784, 7.839], [3.941, 7.005, 9.736], [2.786, 5.568, 12.081], [0.138, 5.9, 6.225], [1.889, 1.726, 8.296], [6.899, 8.282, 13.263], [4.656, 7.613, 8.406], [2.506, 7.717, 9.703], [4.133, 6.385, 12.506], [7.645, 3.438, 9.495], [2.177, 0.62, 5.62], [10.296, 10.442, 8.902], [5.398, 5.328, 12.492], [2.059, 0.878, 11.958], [9.265, 2.362, 11.218], [8.821, 9.131, 5.543], [3.919, 3.954, 5.972], [5.776, 3.847, 8.02], [0.394, 7.495, 5.875], [2.238, 0.575, 7.228], [6.264, 9.827, 5.36], [5.878, 10.33, 11.302], [7.304, 8.705, 5.988], [3.195, 1.55, 11.042], [0.198, 5.667, 9.46], [1.409, 8.748, 12.032], [8.892, 0.126, 9.659], [7.783, 4.442, 11.981], [4.485, 7.37, 11.233], [2.812, 4.641, 10.741], [7.601, 5.665, 6.07], [6.919, 4.729, 8.824], [8.838, 0.797, 11.15], [5.814, 9.288, 12.542], [7.612, 5.646, 7.693], [3.835, 5.376, 9.691], [9.173, 5.46, 5.624], [8.155, 9.298, 13.606], [2.057, 3.175, 7.611], [10.387, 9.056, 6.031], [0.886, 9.703, 9.804], [5.102, 0.3, 6.016], [6.78, 5.678, 11.695], [5.566, 8.991, 8.366], [1.42, 4.708, 9.95], [0.975, 10.275, 12.582], [8.597, 3.737, 10.767], [7.103, 7.134, 5.533], [1.754, 3.732, 14.542], [1.957, 2.213, 5.198], [1.226, 8.29, 10.48], [1.336, 4.87, 5.714], [5.799, 9.568, 9.871], [6.538, 5.722, 10.064], [3.252, 3.169, 11.297], [0.14, 7.131, 10.176], [2.927, 1.437, 9.476], [7.266, 0.654, 11.533], [4.992, 3.015, 19.394], [8.965, 1.394, 14.664], [10.393, 5.568, 15.869], [1.433, 7.222, 23.12], [4.659, 7.767, 17.027], [8.314, 4.403, 20.726], [8.433, 5.856, 24.596], [10.183, 4.557, 24.224], [4.935, 1.973, 23.123], [4.935, 5.853, 24.592], [10.028, 5.639, 20.582], [6.607, 4.236, 18.854], [3.333, 0.276, 20.521], [4.926, 8.101, 19.104], [6.681, 9.806, 24.222], [6.686, 4.56, 24.223], [5.02, 9.612, 20.758], [6.729, 0.185, 20.444], [6.682, 8.333, 22.83], [10.076, 4.217, 19.039], [1.432, 1.971, 23.124], [1.342, 4.5, 20.836], [1.432, 8.662, 24.645], [8.431, 0.604, 24.599], [5.13, 6.485, 15.669], [10.023, 0.389, 20.53], [10.181, 9.807, 24.223], [3.184, 3.083, 22.838], [10.183, 3.083, 22.836], [8.43, 8.663, 24.642], [4.936, 3.413, 24.649], [5.976, 9.751, 18.454], [3.753, 1.306, 18.795], [4.82, 6.951, 20.908], [4.985, 4.453, 20.826], [4.93, 0.604, 24.595], [10.183, 8.333, 22.833], [3.183, 8.334, 22.833], [8.954, 9.8, 16.388], [8.432, 7.221, 23.117], [8.358, 3.015, 19.243], [10.517, 6.934, 19.055], [4.932, 7.222, 23.118], [3.184, 4.557, 24.225], [1.526, 7.039, 21.014], [1.434, 5.852, 24.593], [1.555, 1.643, 20.839], [6.69, 5.69, 20.494], [1.421, 3.422, 17.266], [10.183, 1.629, 18.931], [1.274, 3.141, 19.383], [6.687, 1.675, 19.121], [8.434, 3.414, 24.649], [8.469, 9.768, 20.125], [10.18, 5.804, 22.637], [9.969, 0.074, 12.032], [8.433, 1.97, 23.124], [4.861, 1.707, 21.007], [1.432, 3.411, 24.652], [3.176, 0.555, 22.638], [8.44, 6.881, 21.018], [3.183, 5.806, 22.638], [10.179, 0.555, 22.639], [3.184, 5.509, 20.582], [4.933, 8.661, 24.646], [6.68, 0.555, 22.638], [4.985, 0.574, 17.291], [3.167, 3.942, 19.175], [1.43, 0.603, 24.597], [6.685, 5.805, 22.635], [6.686, 3.084, 22.835], [3.182, 9.808, 24.223], [2.662, 5.999, 16.11], [1.522, 8.077, 19.239], [6.798, 3.147, 14.729], [0.995, 8.742, 17.644], [8.462, 1.731, 20.983], [3.533, 0.392, 16.026], [8.607, 7.365, 17.405], [4.014, 7.033, 13.942], [2.944, 6.822, 18.964], [8.054, 10.485, 15.048], [6.656, 3.784, 16.329], [4.143, 2.508, 14.361], [5.366, 2.558, 17.1], [2.428, 8.57, 15.453], [4.814, 4.53, 15.771], [1.427, 4.73, 15.971], [6.578, 6.977, 18.973], [3.132, 9.263, 19.122], [1.05, 10.301, 14.151], [8.149, 3.072, 17.114], [6.404, 0.391, 15.612], [6.985, 5.612, 16.266], [1.043, 9.517, 20.348], [0.609, 1.066, 16.387]]}, "run_times": ["melt and quench of 2 cells with the learned potential PET-MAD, 64 runs (168 atoms): 2,217 to 6,016 s each on 4 vCPUs (AMD EPYC, Intel Xeon).", "r²SCAN relaxation, 128 runs (168 atoms): 144 to 1,282 s each on 16 vCPUs (AMD EPYC, Intel Xeon).", "HSE06 single point, 4 runs (168 atoms): 447 to 1,241 s each on 16 vCPUs (AMD EPYC, Intel Xeon)."]}